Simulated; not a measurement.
{"formula": "YCoB2", "space_group": "Pnma", "property": "electric field gradients and quadrupole couplings", "method": {"name": "r²SCAN", "program": "dft", "known_error": "In our tests on 74 crystals, none a known magnet or with a U, 83 quadrupole couplings lay typically 10% from the measured ones, but small ones can be far off, and in four salts with nearly degenerate d orbitals Fe's Mössbauer splittings were mostly 1.6 to 3 times too large."}, "notes": ["The gradients are for atoms at rest. Vzz is the tensor's principal value of largest size. A coupling is the size of eQVzz/h, for the isotope's tabulated quadrupole moment Q (Stone, IAEA, INDC(NDS)-0833, 2021).", "The gradients are those of the magnetic state, whose order, uneven filling of the orbitals or slight distortion can give a site a gradient or an asymmetry that the structure's symmetry forbids. Where it makes a site's atoms differ, the largest is given. An NQR line leaves out the hyperfine field of that order, which would split it.", "The remaining notes are on the crystal's structure and ground state.", "r²SCAN puts the magnetic metals Cr, Fe and Co too low in energy beside many of their compounds, so one that has been made can seem unstable, most of all where that element is among its competing phases.", "r²SCAN can choose the wrong magnetic order, or give one to a crystal that really has none."], "caution": "Some of these results are doubtful; see the notes after them.", "values": {"sites": {"Y": {"Vzz_1e21_V_per_m2": -4.77, "asymmetry": 0.81}, "Co": {"Vzz_1e21_V_per_m2": -3.84, "asymmetry": 0.96, "isotope": "59Co", "quadrupole_coupling_size_MHz": 39.0, "highest_NQR_line_MHz": 7.52}, "B": {"Vzz_1e21_V_per_m2": -0.77, "asymmetry": 0.33, "Vzz_axis": "at 17° to its shortest bond (to B)", "isotope": "11B", "quadrupole_coupling_size_MHz": 0.758, "highest_NQR_line_MHz": 0.386}}}, "structure": {"cell": {"a": 5.766, "b": 5.222, "c": 6.096}, "sites": [["Y", "4c", 0.0053, 0.25, 0.1571], ["Co", "4c", 0.1824, 0.25, 0.6805], ["B", "8d", 0.1251, 0.5884, 0.4576]], "relaxed_in": "r²SCAN", "starting_structure": "a calculated one from the Alexandria database"}, "ground_state": {"method": "r²SCAN", "program": "dft", "energy_above_hull_meV_per_atom": 77, "magnetic_order": "antiferromagnetic"}, "notes_on_the_results": {"notes": ["By Löwdin's projections, B's p orbital along the axis of Vzz holds 0.91 electrons, and the two across it 0.90 each on average. These counts move charge from anions to cations, so they compare only between sites with like neighbours, and to about 0.03 electron. In our tests an imbalance of under 0.2 electron followed the gradient poorly.", "Where the asymmetry is near 1, Vzz's sign and axis say little.", "The remaining notes are on the crystal's structure and ground state.", "Calculated moments can open a gap as narrow as this crystal's in one that is really a metal, as r²SCAN's do in TaSe₂, though a real gap may also be wider."]}, "run_times": {"this_property": ["r²SCAN single point with electric field gradients (16 atoms, 192 k-points, spin-polarised): 40 s on 16 vCPUs (AMD EPYC).", "r²SCAN single point (16 atoms, 192 k-points, spin-polarised): 41 s on 16 vCPUs (AMD EPYC).", "Together these used 22 vCPU-minutes."]}}